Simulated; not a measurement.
{"formula": "C", "crystal": "diamond", "space_group": "Fd-3m", "property": "how much a point defect lowers the lattice thermal conductivity", "of": {"defect": "Mn on C's site", "site": "8a (0.125, 0.125, 0.125)", "charge": 0, "unpaired_electrons": 1, "masses_amu": {"Mn": 54.9, "C": 12.0}, "1e20_per_cm3_as_percent_of_the_atoms": 0.056}, "method": {"programs": "VASP 6.6.1, with our own scripts for the relaxations and force constants", "steps": ["The defect's spin and starting structure were taken from a separate search of ours in VASP, among several structures. By that search's energies in r²SCAN, set against HSE06's band edges, this is its stable charge for Fermi levels from 1.6 to 3.13 eV above the valence-band top, in a gap of 5.3 eV.", "The aim was to relax it in r²SCAN in supercells of 64 and 216 sites, and in HSE06 and PBEsol in 64, and to take its force constants from moving the nearby atoms by ±0.02 Å, for its scattering of phonons. The runs have a cutoff of 420 eV and one k-point, away from Γ, but for r²SCAN's relaxation in the small supercell, which has 4 symmetric ones."], "sites_in_the_supercells": {"small": 64, "large": 216}}, "no_result": "No steady minimum was found in r²SCAN, in the large supercell. The last of the 3 structures whose force constants were calculated had another state of the electrons when it was calculated again from fresh orbitals. Relaxed in PBEsol, in the small supercell, its highest filled level reaches the lowest empty one of that spin. Its vibrations would then mix those levels, which force constants don't describe.", "structure": {"host": {"cell_in_Å": {"r²SCAN": {"a": 3.561}, "HSE06": {"a": 3.543}, "PBEsol": {"a": 3.555}}, "sites_in_r²SCAN": [["C", "8a", 0.125, 0.125, 0.125]], "origin_choice": 2, "starting_structure": "a measured one from the Crystallography Open Database"}}, "run_times": ["r²SCAN relaxation in VASP, 6 runs (64 to 216 atoms): 487 to 2,182 s each on 32 vCPUs (AMD EPYC, Intel Xeon).", "r²SCAN relaxation in VASP (64 atoms): 314 s on 16 vCPUs (AMD EPYC).", "r²SCAN force constants in VASP (64 atoms): 1,161 s on 16 vCPUs (Intel Xeon).", "the change in the force constants, and the supercell's stability: 1 s on 4 vCPUs (Intel Xeon).", "r²SCAN force constants in VASP, 6 runs (216 atoms): 1,082 to 3,503 s each on 32 vCPUs (AMD EPYC, Intel Xeon).", "HSE06 relaxation in VASP (64 atoms): 2,774 s on 16 vCPUs (AMD EPYC).", "a relaxation in VASP, with no result: 2,895 s on 16 vCPUs (AMD EPYC).", "PBEsol relaxation in VASP, 2 runs (64 atoms): 158 to 366 s each on 16 vCPUs (AMD EPYC, Intel Xeon)."]}